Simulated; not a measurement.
{"formula": "Ag5PaS5", "space_group": "C2/m", "property": "orbital make-up of the electronic states", "method": {"name": "r²SCAN, with Löwdin's projections of the states", "program": "our DFT code", "known_error": "In our tests on 61 crystals, our DFT code and VASP agreed within 0.05 eV on a centre and 1 point on a share nine times in ten, but another choice of orbitals often changes a share by 10 to 60% of itself, and typically moves a centre by 0.1 eV, or by 0.3 for an early metal's d and 0.7 for a metal's p."}, "notes": ["Our DFT code projects the states on free atoms' orbitals, made orthogonal by Löwdin's method, and our own script averages over energy, so counts and shares are approximate.", "A shell's centre is the mean energy of the middle 80% of its filled states, over all its element's atoms, and its marks are the means around their 10% and 90% points. Its count includes its share of the bonds, so a formally empty shell has one too.", "Energies are from the valence-band top, and states are counted down to −12 eV, or −17 for Pa 6d and S 3p. A shell may have gaps between its marks, so its centre is a mean and needn't be a level. Weight in a distant band can pull a mark far out, and the centre too.", "In reality the 5f states of Pa are much changed by spin–orbit coupling and by correlation, which are left out, so their figures are only a rough guide.", "The shares of the highest filled and the lowest empty state are means over any states that are degenerate with them. Those within 0.3 eV can differ, since a flatter band nearby can outweigh that state.", "The rest of the states lies in shells that aren't named, such as most elements' outer s, or in no orbital, as between the atoms. Most metals' empty p shells aren't projected on, so their neighbours' counts and shares take in part of that weight.", "The d shell of Pa is wide enough to take in part of the neighbours' states, so its weight in the filled states can be too high.", "The remaining notes are on the crystal's structure and ground state.", "Few compounds of Pa have been made, so a missing competing phase is likelier than usual.", "r²SCAN puts Cu's and Ag's filled d levels too high, so such a compound's gap is typically 0.6 to 1.1 eV too narrow, and can close.", "With spin–orbit coupling a gap in r²SCAN is usually too narrow, so it needn't be nearer the real one than the gap without."], "caution": "The crystal's structure or ground state is in some doubt; see the notes after the results.", "values": {"filled_shells": {"Ag 4d": {"electrons_per_atom": 9.8, "centre_eV": -3.86, "lower_mark_eV": -5.2, "upper_mark_eV": -2.2}, "Pa 6d": {"electrons_per_atom": 2.7, "centre_eV": null, "lower_mark_eV": null, "upper_mark_eV": -1.9}, "Pa 5f": {"electrons_per_atom": 1.8, "centre_eV": -1.95, "lower_mark_eV": -4.1, "upper_mark_eV": -0.8}, "S 3p": {"electrons_per_atom": 4.7, "centre_eV": -3.32, "lower_mark_eV": -5.5, "upper_mark_eV": -1.0}}, "shares_within_0.3_eV_of_the_valence_band_top_percent": {"S 3p": 61, "Ag 4d": 27, "Pa 5f": 7, "Pa 6d": 1, "the rest": 4}, "shares_within_0.3_eV_of_the_conduction_band_bottom_percent": {"Pa 5f": 93, "S 3p": 3, "Pa 6d": 1, "Ag 4d": 1, "the rest": 3}, "shares_of_the_highest_filled_state_percent": {"S 3p": 67, "Ag 4d": 27, "Pa 6d": 2, "the rest": 3}, "shares_of_the_lowest_empty_state_percent": {"Pa 5f": 94, "S 3p": 1, "Ag 4d": 1, "the rest": 4}}, "structure": {"cell": {"a": 12.259, "b": 5.406, "c": 8.491, "beta": 126.87}, "sites": [["Ag", "2b", 0, 0.5, 0], ["Ag", "4i", 0.2471, 0, 0.1541], ["Ag", "4i", 0.3221, 0, 0.5836], ["Pa", "2c", 0, 0, 0.5], ["S", "2d", 0, 0.5, 0.5], ["S", "4i", 0.0769, 0, 0.273], ["S", "4i", 0.2553, 0, 0.843]], "relaxed_in": "r²SCAN", "starting_structure": "a calculated one from the Alexandria database"}, "ground_state": {"method": "r²SCAN", "program": "our DFT code", "energy_above_hull_meV_per_atom": 20, "magnetic_order": "none"}, "notes_on_the_results": {"notes": ["Part of Pa 6d lies far down, among the s bands, which pull its lower mark down to −13.3 eV, and can pull its centre too, which comes out at −5.61 eV, so neither is given as a value.", "The remaining notes are on the crystal's structure and ground state.", "The crystal's relaxation moved far from the starting structure."]}, "run_times": {"this_property": ["Our DFT code, r²SCAN single point with density of states (11 atoms, 6×6×6 k-mesh, 12×12×12 k-mesh for the density of states): 95 s on 16 vCPUs (Intel Xeon)."]}}